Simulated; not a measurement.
{"material": "P6₃/mmc Pr(0001) on Fm-3m HfN(100)", "family": "joints between two conductors", "design": {"substrate": "HfN", "film": "Pr", "fit": 1}, "method": "One abrupt interface between two stoichiometric slabs in vacuum, at 0 K, with the film strained to the substrate. Indices are on the axes of each space group's standard setting. Each crystal was relaxed beforehand in r²SCAN+rVV10 in VASP. The learned potential PET-MAD ranked its faces and endings, and with D3 chose the arrangement, and but for magnetic metals and some other magnets set the film's thinning and inner displacements and each slab's far face, which DFT holds as they are. r²SCAN+rVV10 in our DFT code (PAW, 480 eV, dipole correction) relaxed up to 6 Å on each side of the interface, and the same atoms of each slab alone, for up to three pairs of endings. The values are those of the pair with the highest work of separation less the cost of its two cuts, which is the potential's less what the bare slabs gain in DFT.", "check_against_measurements": {"summary": "The works were compared with published values for 30 pairs. The 6 pairs of solid elements, whose values rest on estimated surface energies, were 0.27 J/m² off (root mean square), but the 24 of a metal on a carbide, nitride or boride, mostly measured as liquid drops and then raised by 28% (the median by which the solid metals' calculated surface energies exceed their liquids' measured surface tensions), were 1.3 J/m² too high on average, and their differences hardly beat predicting none (1.15 against 1.26 J/m²). The work functions of 41 faces, nearly all of elements, were 0.31 eV off, and 0.11 eV too low on average. Works between other compounds, and the distance, are unchecked. About a fifth of the library was added after this comparison: most of its magnets, ordered alloys and semimetals, every crystal of over 24 atoms, and those with Pr, Nd or a noble gas.", "properties": {"work of separation": {"bar": "missed, with an error in a change of 1.18 J/m², against a bar of 0.45 and 1.44 for predicting no change", "least_change_taken_as_resolved": "1.45 J/m²"}, "contact potential": {"bar": "missed, with an error in a change of 0.41 eV, against a bar of 0.30 and 0.82 for predicting no change", "least_change_taken_as_resolved": "0.45 eV"}}}, "warnings": ["The 4f electrons of Pr are held in the core, as for a trivalent atom, by pslibrary's PAW files with an added f projector that was set by agreement with VASP.", "Nothing tests how far the two crystals would react in time, or whether this interface could be grown. Other faces, endings or oxygen contents can give very different values."], "caution": "Some of these results are doubtful; see the notes after them.", "substrate": {"formula": "HfN", "space_group": "Fm-3m", "lattice_lengths_A": [4.514, 4.514, 4.514], "face": "(100)", "cells_in_the_ending": 1, "outer_planes_before_relaxing": "HfN, HfN at 2.3 Å", "on_the_relaxed_bare_face": "each element's outermost atom lies at a depth of 0.0 Å for N and 0.2 Å for Hf", "bare_work_function_eV": 2.19}, "film": {"formula": "Pr", "space_group": "P6_3/mmc", "lattice_lengths_A": [3.727, 3.727, 11.948], "face": "(0001)", "cells_in_the_ending": 1, "outer_planes_before_relaxing": "Pr, Pr at 3.0 Å", "note": "The lattice lengths are the unstrained crystal's, and the bare levels the strained film's.", "bare_work_function_eV": 3.34}, "fit": "5 cells of Pr(0001) on 6 of HfN(100), with [1-100] along [011], in 61.1 Å² and 92 atoms; the film is strained by +2.8% and −1.1% in the plane and −1.2% along its normal", "values": {"work_of_separation_J_per_m2": 2.01, "shortest_distance_across_A": 2.74, "contact_potential_eV": 1.15}, "standard_errors": {}, "definitions": {"work_of_separation_J_per_m2": "The energy to part the interface into two relaxed slabs, with the film still strained.", "shortest_distance_across_A": "The shortest distance between an atom of the substrate and one of the film.", "contact_potential_eV": "The film's work function less the substrate's, on the bare faces that join."}, "search": ["the learned potential PET-MAD, with D3's dispersion, relaxed 32 placings, and has a work of separation of 1.97 J/m² for this one", "HfN ends, before relaxing and in one cell of its face, in HfN, HfN at 2.3 Å", "Pr ends, before relaxing and in one cell of its face, in Pr, Pr at 3.0 Å", "the potential has no spin, and was given La in place of Pr"], "other_endings": [], "bonding": "shortest distance across 2.74 Å (Pr–N, the film's atom first); contacts within 1.17 times their covalent radii and 0.7 Å of both atoms' shortest: Pr–N 8.2 per nm² at 2.74–2.80 Å, Pr–Hf 13.1 per nm² at 3.27–3.40 Å", "structure": {"cell_A": [[-6.384, 0.0, 0.0], [-3.192, -9.576, 0.0], [0.0, 0.0, 36.0]], "symbols": "Hf N Hf N Hf N Hf N Hf N Hf N Hf N Hf N Hf N Hf N Hf N Hf N Hf N Hf N Hf N Hf N Hf N Hf N Hf N Hf N Hf N Hf N Hf N Hf N Hf N Hf N Hf N Hf N Hf N Hf N Hf N Hf N Hf N Hf N Hf N Hf N Pr Pr Pr Pr Pr Pr Pr Pr Pr Pr Pr Pr Pr Pr Pr Pr Pr Pr Pr Pr", "substrate_atoms": 72, "positions_from_the_learned_potential_A": [[-4.78, -4.79, 6.78], [-6.38, -6.38, 6.58], [-6.38, -6.38, 8.94], [-4.78, -4.79, 8.91], [-4.79, -4.79, 11.19], [-6.38, -6.38, 11.19], [-6.39, -6.38, 13.45], [-4.79, -4.79, 13.43], [-4.79, -4.77, 15.69], [-6.38, -6.38, 15.73], [-6.36, -6.38, 17.94], [-4.78, -4.76, 17.93], [-4.78, -1.6, 6.78], [-6.38, -3.19, 6.58], [-6.38, -3.19, 8.94], [-4.78, -1.6, 8.91], [-4.79, -1.6, 11.19], [-6.38, -3.19, 11.19], [-6.39, -3.19, 13.45], [-4.79, -1.6, 13.43], [-4.79, -1.59, 15.69], [-6.38, -3.19, 15.77], [-6.38, -3.19, 18.01], [-4.79, -1.56, 17.93], [-7.98, -4.79, 6.78], [-3.19, -6.38, 6.58], [-3.19, -6.38, 8.94], [-7.98, -4.79, 8.91], [-1.6, -4.79, 11.19], [-3.19, -6.38, 11.19], [-3.19, -6.38, 13.45], [-7.98, -4.79, 13.43], [-1.6, -4.79, 15.69], [-3.19, -6.38, 15.73], [-3.21, -6.39, 17.93], [-7.98, -4.82, 17.93], [-1.59, -1.6, 6.78], [-3.19, -3.19, 6.58], [-3.19, -3.19, 8.94], [-1.59, -1.6, 8.91], [-1.6, -1.6, 11.19], [-3.19, -3.19, 11.19], [-3.19, -3.19, 13.45], [-1.59, -1.59, 13.43], [-1.6, -1.61, 15.69], [-3.19, -3.19, 15.77], [-3.19, -3.19, 18.01], [-1.59, -1.62, 17.93], [-4.78, -7.98, 6.78], [-3.19, -0.0, 6.58], [-3.19, -0.0, 8.94], [-4.78, -7.98, 8.91], [-4.79, -7.98, 11.19], [-3.19, -0.0, 11.19], [-3.19, -0.0, 13.45], [-4.79, -7.98, 13.42], [-4.79, -7.98, 15.68], [-3.19, -0.0, 15.73], [-6.37, -9.57, 17.94], [-4.79, -7.98, 17.95], [-7.98, -7.98, 6.78], [-6.38, -0.0, 6.58], [-6.38, -0.0, 8.94], [-7.98, -7.98, 8.91], [-7.98, -7.98, 11.19], [0.0, 0.0, 11.19], [-0.0, -0.0, 13.45], [-7.98, -7.98, 13.42], [-7.98, -7.98, 15.66], [-0.0, -0.0, 15.73], [-3.21, -9.57, 17.93], [-7.98, -7.98, 17.92], [-2.84, -0.29, 29.42], [-0.72, -0.29, 26.66], [-6.34, -2.45, 23.66], [-4.76, -0.86, 20.68], [-6.03, -2.21, 29.42], [-3.91, -2.21, 26.66], [-3.18, -3.96, 23.64], [-1.59, -1.69, 20.72], [-6.03, -6.04, 29.42], [-3.91, -6.04, 26.66], [-3.19, -7.98, 23.48], [-7.95, -5.52, 20.68], [-2.84, -4.12, 29.42], [-7.11, -4.12, 26.66], [-6.34, -6.16, 23.97], [-4.77, -4.68, 20.72], [-2.84, -7.95, 29.42], [-7.11, -7.95, 26.66], [-3.15, -0.23, 23.96], [-4.87, -7.99, 20.7]], "relaxed_positions_A": [[-4.78, -4.79, 6.78], [-6.38, -6.38, 6.58], [-6.38, -6.38, 8.94], [-4.78, -4.79, 8.91], [-4.79, -4.79, 11.19], [-6.38, -6.38, 11.19], [-6.38, -6.38, 13.45], [-4.79, -4.79, 13.42], [-4.79, -4.77, 15.68], [-6.38, -6.38, 15.73], [-6.37, -6.39, 17.93], [-4.79, -4.76, 17.93], [-4.78, -1.6, 6.78], [-6.38, -3.19, 6.58], [-6.38, -3.19, 8.94], [-4.78, -1.6, 8.91], [-4.79, -1.6, 11.19], [-6.38, -3.19, 11.19], [-6.38, -3.19, 13.45], [-4.79, -1.6, 13.41], [-4.79, -1.6, 15.69], [-6.39, -3.19, 15.77], [-6.39, -3.19, 18.0], [-4.79, -1.55, 17.93], [-7.98, -4.79, 6.78], [-3.19, -6.38, 6.58], [-3.19, -6.38, 8.94], [-7.98, -4.79, 8.91], [-1.6, -4.79, 11.19], [-3.19, -6.38, 11.19], [-3.2, -6.38, 13.46], [-7.98, -4.79, 13.41], [-1.6, -4.79, 15.69], [-3.19, -6.38, 15.74], [-3.2, -6.4, 17.94], [-7.98, -4.83, 17.93], [-1.59, -1.6, 6.78], [-3.19, -3.19, 6.58], [-3.19, -3.19, 8.94], [-1.59, -1.6, 8.91], [-1.6, -1.6, 11.19], [-3.19, -3.19, 11.19], [-3.19, -3.19, 13.45], [-1.6, -1.6, 13.41], [-1.6, -1.61, 15.68], [-3.19, -3.19, 15.76], [-3.19, -3.2, 18.0], [-1.59, -1.62, 17.93], [-4.78, -7.98, 6.78], [-3.19, -0.0, 6.58], [-3.19, -0.0, 8.94], [-4.78, -7.98, 8.91], [-4.79, -7.98, 11.19], [-3.19, 0.0, 11.19], [-3.19, -0.0, 13.46], [-4.79, -7.98, 13.41], [-4.79, -7.98, 15.68], [-3.19, -0.01, 15.73], [-6.37, -9.57, 17.93], [-4.79, -7.98, 17.96], [-7.98, -7.98, 6.78], [-6.38, -0.0, 6.58], [-6.38, -0.0, 8.94], [-7.98, -7.98, 8.91], [-7.98, -7.98, 11.19], [0.0, 0.0, 11.19], [-0.0, -0.0, 13.46], [-7.98, -7.98, 13.39], [-7.98, -7.98, 15.65], [-0.0, -0.01, 15.74], [-3.2, -9.56, 17.94], [-7.99, -7.98, 17.9], [-2.66, -0.32, 29.58], [-0.54, -0.32, 26.81], [-6.05, -2.38, 23.77], [-4.76, -0.89, 20.65], [-5.85, -2.24, 29.58], [-3.73, -2.24, 26.81], [-2.86, -3.99, 23.78], [-1.61, -1.86, 20.69], [-5.85, -6.07, 29.58], [-3.73, -6.07, 26.81], [-2.79, -7.98, 23.66], [-7.95, -5.48, 20.65], [-2.66, -4.15, 29.58], [-6.92, -4.15, 26.81], [-6.01, -6.12, 23.87], [-4.79, -4.53, 20.69], [-2.66, -7.98, 29.58], [-6.92, -7.98, 26.81], [-2.82, -0.25, 23.87], [-4.91, -7.98, 20.7]], "largest_force_eV_per_A": 0.059}, "notes_on_the_results": {"warnings": ["The joined cell has rearranged, moving an atom of Pr in Pr by 2.2 Å, and another search could end elsewhere.", "Alone, the slab of Pr has rearranged, moving an atom of Pr by 1.7 Å, much as in the joined cell. Its bare levels are that slab's, and the work is measured against it."]}, "run_times": ["structure search with the learned potential PET-MAD and D3 (92 atoms): 129 s on 16 vCPUs (AMD EPYC).", "r²SCAN+rVV10 relaxation of a slab in our DFT code, 2 runs (20 to 92 atoms): 184 to 2,356 s each on 16 vCPUs (AMD EPYC).", "r²SCAN+rVV10 single point of a slab in our DFT code, 2 runs (20 to 92 atoms): 85 to 1,031 s each on 16 vCPUs (AMD EPYC).", "r²SCAN+rVV10 relaxation of a slab in our DFT code (72 atoms): 103 s on 16 vCPUs (AMD EPYC).", "r²SCAN+rVV10 single point of a slab in our DFT code (72 atoms): 175 s on 16 vCPUs (Intel Xeon)."]}